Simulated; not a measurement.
{"formula": "SrRhIrO6", "space_group": "P312", "property": "effective masses", "method": {"name": "r²SCAN without spin–orbit coupling or phonons, as the bare bands' conductivity masses, averaged over each edge's carriers at 300 K", "program": "The DFT code and BoltzTraP2 26.3.1", "known_error": "Our tests don't cover masses that fail their checks, or that are from a gap under 0.1 eV."}, "notes": ["The remaining notes are on the crystal's structure and ground state.", "The magnetic orders were compared without spin–orbit coupling, which is strong on Rh and Ir, and can change which is lowest.", "r²SCAN can choose the wrong magnetic order, or give one to a crystal that really has none."], "caution": "Some of these results are doubtful; see the notes after them.", "values": {"electron_mass_mₑ": null, "hole_mass_mₑ": null}, "structure": {"cell": {"a": 5.21, "c": 5.323}, "sites": [["Sr", "1a", 0, 0, 0], ["Rh", "1d", "1/3", "2/3", 0.5], ["Ir", "1f", "2/3", "1/3", 0.5], ["O", "6l", 0.3755, 0.0053, 0.6983]], "relaxed_in": "r²SCAN", "starting_structure": "a calculated one from the Alexandria database"}, "ground_state": {"method": "r²SCAN", "program": "dft", "energy_above_hull_meV_per_atom": 26, "magnetic_order": "antiferromagnetic"}, "notes_on_the_results": {"notes": ["Carrier masses, by BoltzTraP2 on the DFT code's bands in r²SCAN without spin–orbit coupling, whose gap is 0.05 eV. They are averaged over the carriers in all of a band edge's valleys at 300 K, with one relaxation time, and over magnetic domains. The figures in these notes are only a guide, and aren't given as values.", "Electrons: 1.15 mₑ in the ab plane and 4.78 along c, with a harmonic mean of 1.54. Their density-of-states mass, with all bands and valleys, is 1.72 mₑ. At the edge's own wavevector, the next band of its spin lies 0.46 eV higher. Among the states within 0.1 eV of the edge, that vertical distance falls to about 0.36 eV.", "Holes: 4.28 mₑ in the ab plane and 15.8 along c, with a harmonic mean of 5.66. Their density-of-states mass, with all bands and valleys, is 15.0 mₑ. At the edge's own wavevector, the next band of its spin lies 0.25 eV lower. Among the states within 0.1 eV of the edge, that vertical distance falls to about 0.08 eV.", "The magnetic cell is twice as large as the crystal's primitive cell. That folds the bands, so the next band can be the same one, brought from another wavevector.", "With a gap under 0.1 eV the masses are unsure, since a slight error in the levels could close it, or change a light mass greatly.", "The remaining notes are on the crystal's structure and ground state.", "In its magnetic order, a distortion strains the crystal by up to 1.3% and shifts atoms by up to 0.02 Å, which is averaged out in the structure that is given.", "Without a U, the gap in r²SCAN of a compound with moments on an open d shell can be several times too narrow."]}, "run_times": {"this_property": ["r²SCAN single point with band energies, 6 runs (18 atoms, 500 k-points, spin-polarised): from 53 s (bands at 1 k-point) to 2.1 min (bands at 320 k-points) on 16 vCPUs (AMD EPYC), summing to 8.1 min.", "BoltzTraP2, band interpolation and Boltzmann transport (18 atoms, 12 bands, 477 irreducible k-points): 10 s on 4 vCPUs (Intel Xeon).", "Together these used 2.2 vCPU-hours."]}}